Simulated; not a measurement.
{"material": "amorphous Y₀.₇Hf₀.₃O₁.₄₁N₀.₁₆ on 4H-SiC", "family": "amorphous insulators on GaN and silicon carbide", "design": {"channel": "4H-SiC", "host": "Y", "guest": "Hf", "share": 0.3, "nitrogen": 0.1}, "what": "one periodic stack of amorphous Y₀.₇Hf₀.₃O₁.₄₁N₀.₁₆ and 4H-SiC(0001), with two interfaces", "formula": "Hf11Y25C120H24N7O61Si120", "method": "Quenched from the melt with the learned potential PET-MAD, and partly relaxed in r²SCAN with the channel's inner planes held. The barriers use this stack's line-up, HSE06 edges for the channel, and dielectric-dependent PBE0 edges for the vibrating glass. The channel is two mirrored halves, whose backs are capped with hydrogen and face each other across a gap.", "check_against_measurements": {"summary": "Barriers for holes were compared with 18 photoemission values from three groups, mostly of simple oxides on GaN. A change of insulator within one group's values was 0.63 eV off, against 1.03 eV for predicting no change, but among the metal oxides alone it was hardly better than predicting no change. Barriers for electrons failed the same check (1.6 eV off, no better than no change), and oxynitrides, the interface's own dipole and the other properties are unchecked.", "properties": {"barrier for holes": {"bar": "missed, with an error in a change of 0.63 eV, where 0.5 was allowed and predicting no change gives 1.03", "least_change_taken_as_resolved": "0.65 eV"}}, "failed": {"barrier for electrons": "an error in a change of 1.63 eV, against a bar of 0.50 and 1.60 for predicting no change"}}, "known_limit": "Against 12 measured cases on GaN and SiC, ten of this method's conduction edges were within about 0.8 eV, as often high as low. MgO's was about 3 eV too low, and that of an oxide of Al and Ti 1.5 eV too high. So a change in the barrier for electrons between insulators was no better than predicting none.", "caveats": ["By our own rule, a cell is partly crystallised if its cations' strongest Bragg peak is over half a perfect crystal's. Glassy ones have 0.15 to 0.4 of it, and some lie between.", "The hybrid's gaps of these glasses can miss those of real films by about 2 eV either way. Silica's is 9.9 eV against a measured 8.9 (Afanas'ev and Stesmans, 2000), and MgO's barriers on GaN are 2.3 eV for holes and 0.1 for electrons, against a measured 1.2 and 2.8 (Supardan and colleagues, 2019)."], "quench_ps": 13.8, "partly_crystallised": false, "strongest_bragg_peak_of_the_cations": 0.49, "barriers_ev": {"electrons": 0.015, "holes": 1.875}, "r2scan_gap_at_one_k_point_ev": 1.499, "largest_force_left_ev_angstrom": 0.068, "structure_from_learned_potential": {"lattice_angstrom": [[9.228, 5.328, 0.0], [-9.228, 5.328, 0.0], [0.0, 0.0, 44.838]], "sites_fractional": [["Si", 0.9992, 0.4993, 0.6116], ["Si", 0.1663, 0.8387, 0.6137], ["Si", 0.0021, 0.0095, 0.6159], ["Si", 0.1721, 0.3382, 0.6102], ["Si", 0.3341, 0.6708, 0.6029], ["Si", 0.3362, 0.1699, 0.6124], ["Si", 0.5078, 0.511, 0.6098], ["Si", 0.6697, 0.8404, 0.6106], ["Si", 0.4993, 0.0053, 0.6117], ["Si", 0.6703, 0.3417, 0.614], ["Si", 0.8334, 0.6735, 0.6118], ["Si", 0.8345, 0.1717, 0.6111], ["C", 0.166, 0.6699, 0.598], ["C", 0.3331, 0.0025, 0.5977], ["C", 0.1703, 0.1708, 0.5978], ["C", 0.3376, 0.5054, 0.5959], ["C", 0.5014, 0.8387, 0.597], ["C", 0.5026, 0.3392, 0.5982], ["C", 0.6704, 0.6752, 0.5961], ["C", 0.8346, 0.0051, 0.5976], ["C", 0.6665, 0.1719, 0.598], ["C", 0.8356, 0.5057, 0.5978], ["C", 0.0014, 0.8395, 0.599], ["C", 0.0032, 0.3361, 0.5969], ["Si", 0.1654, 0.6673, 0.5546], ["Si", 0.3328, 0.0009, 0.5556], ["Si", 0.1666, 0.1663, 0.5558], ["Si", 0.3339, 0.5, 0.5537], ["Si", 0.501, 0.835, 0.5541], ["Si", 0.5007, 0.3339, 0.5557], ["Si", 0.6682, 0.6683, 0.5546], ["Si", 0.8344, 0.0008, 0.5556], ["Si", 0.6664, 0.1682, 0.5557], ["Si", 0.8332, 0.5006, 0.5556], ["Si", 0.0004, 0.8352, 0.5563], ["Si", 0.9998, 0.3329, 0.555], ["C", 0.1667, 0.5, 0.5411], ["C", 0.3333, 0.8333, 0.5411], ["C", 0.1667, 1.0, 0.5411], ["C", 0.3333, 0.3333, 0.5411], ["C", 0.5, 0.6667, 0.5411], ["C", 0.5, 0.1667, 0.5411], ["C", 0.6667, 0.5, 0.5411], ["C", 0.8333, 0.8333, 0.5411], ["C", 0.6667, 1.0, 0.5411], ["C", 0.8333, 0.3333, 0.5411], ["C", 0.0, 0.6667, 0.5411], ["C", 0.0, 0.1667, 0.5411], ["Si", 0.1667, 0.5, 0.4989], ["Si", 0.3333, 0.8333, 0.4989], ["Si", 0.1667, 1.0, 0.4989], ["Si", 0.3333, 0.3333, 0.4989], ["Si", 0.5, 0.6667, 0.4989], ["Si", 0.5, 0.1667, 0.4989], ["Si", 0.6667, 0.5, 0.4989], ["Si", 0.8333, 0.8333, 0.4989], ["Si", 0.6667, 1.0, 0.4989], ["Si", 0.8333, 0.3333, 0.4989], ["Si", 0.0, 0.6667, 0.4989], ["Si", 0.0, 0.1667, 0.4989], ["C", 0.1667, 0.6667, 0.4848], ["C", 0.3333, 0.0, 0.4848], ["C", 0.1667, 0.1667, 0.4848], ["C", 0.3333, 0.5, 0.4848], ["C", 0.5, 0.8333, 0.4848], ["C", 0.5, 0.3333, 0.4848], ["C", 0.6667, 0.6667, 0.4848], ["C", 0.8333, 0.0, 0.4848], ["C", 0.6667, 0.1667, 0.4848], ["C", 0.8333, 0.5, 0.4848], ["C", 0.0, 0.8333, 0.4848], ["C", 0.0, 0.3333, 0.4848], ["Si", 0.1667, 0.6667, 0.4427], ["Si", 0.3333, 0.0, 0.4427], ["Si", 0.1667, 0.1667, 0.4427], ["Si", 0.3333, 0.5, 0.4427], ["Si", 0.5, 0.8333, 0.4427], ["Si", 0.5, 0.3333, 0.4427], ["Si", 0.6667, 0.6667, 0.4427], ["Si", 0.8333, 0.0, 0.4427], ["Si", 0.6667, 0.1667, 0.4427], ["Si", 0.8333, 0.5, 0.4427], ["Si", 0.0, 0.8333, 0.4427], ["Si", 0.0, 0.3333, 0.4427], ["C", 1.0, 0.5, 0.4288], ["C", 0.1667, 0.8333, 0.4288], ["C", 0.0, 0.0, 0.4288], ["C", 0.1667, 0.3333, 0.4288], ["C", 0.3333, 0.6667, 0.4288], ["C", 0.3333, 0.1667, 0.4288], ["C", 0.5, 0.5, 0.4288], ["C", 0.6667, 0.8333, 0.4288], ["C", 0.5, 1.0, 0.4288], ["C", 0.6667, 0.3333, 0.4288], ["C", 0.8333, 0.6667, 0.4288], ["C", 0.8333, 0.1667, 0.4288], ["Si", 1.0, 0.5, 0.3866], ["Si", 0.1667, 0.8333, 0.3866], ["Si", 0.0, 0.0, 0.3866], ["Si", 0.1667, 0.3333, 0.3866], ["Si", 0.3333, 0.6667, 0.3866], ["Si", 0.3333, 0.1667, 0.3866], ["Si", 0.5, 0.5, 0.3866], ["Si", 0.6667, 0.8333, 0.3866], ["Si", 0.5, 1.0, 0.3866], ["Si", 0.6667, 0.3333, 0.3866], ["Si", 0.8333, 0.6667, 0.3866], ["Si", 0.8333, 0.1667, 0.3866], ["C", 0.1667, 0.6667, 0.3725], ["C", 0.3333, 0.0, 0.3725], ["C", 0.1667, 0.1667, 0.3725], ["C", 0.3333, 0.5, 0.3725], ["C", 0.5, 0.8333, 0.3725], ["C", 0.5, 0.3333, 0.3725], ["C", 0.6667, 0.6667, 0.3725], ["C", 0.8333, 0.0, 0.3725], ["C", 0.6667, 0.1667, 0.3725], ["C", 0.8333, 0.5, 0.3725], ["C", 0.0, 0.8333, 0.3725], ["C", 0.0, 0.3333, 0.3725], ["H", 0.1667, 0.6667, 0.3486], ["H", 0.3333, 0.0, 0.3486], ["H", 0.1667, 0.1667, 0.3486], ["H", 0.3333, 0.5, 0.3486], ["H", 0.5, 0.8333, 0.3486], ["H", 0.5, 0.3333, 0.3486], ["H", 0.6667, 0.6667, 0.3486], ["H", 0.8333, 0.0, 0.3486], ["H", 0.6667, 0.1667, 0.3486], ["H", 0.8333, 0.5, 0.3486], ["H", 0.0, 0.8333, 0.3486], ["H", 0.0, 0.3333, 0.3486], ["Si", 0.0007, 0.5006, 0.9987], ["Si", 0.1676, 0.832, 0.0004], ["Si", 0.9935, 0.0064, 1.0], ["Si", 0.1627, 0.3305, 0.9989], ["Si", 0.3316, 0.6689, 0.9988], ["Si", 0.3249, 0.1581, 0.0001], ["Si", 0.4916, 0.4912, 0.9984], ["Si", 0.6586, 0.8231, 0.0016], ["Si", 0.5012, 0.9992, 0.9987], ["Si", 0.6614, 0.3313, 0.9987], ["Si", 0.8272, 0.6619, 0.9999], ["Si", 0.8314, 0.172, 0.0008], ["C", 0.1652, 0.6656, 0.0139], ["C", 0.3335, 0.9969, 0.014], ["C", 0.163, 0.1657, 0.0143], ["C", 0.3307, 0.5001, 0.0126], ["C", 0.4968, 0.832, 0.0141], ["C", 0.494, 0.3285, 0.0132], ["C", 0.6604, 0.658, 0.0142], ["C", 0.8249, 0.9984, 0.0139], ["C", 0.663, 0.1671, 0.0138], ["C", 0.831, 0.4975, 0.013], ["C", 0.997, 0.8343, 0.0122], ["C", 0.9994, 0.3343, 0.0141], ["Si", 0.1665, 0.6662, 0.056], ["Si", 0.3338, 0.9995, 0.0561], ["Si", 0.1661, 0.1667, 0.0561], ["Si", 0.3331, 0.5002, 0.0554], ["Si", 0.4991, 0.8332, 0.0561], ["Si", 0.4991, 0.3328, 0.0557], ["Si", 0.6652, 0.6644, 0.0562], ["Si", 0.8319, 1.0, 0.0562], ["Si", 0.6657, 0.1668, 0.0559], ["Si", 0.8329, 0.4993, 0.0556], ["Si", 0.9996, 0.8337, 0.0555], ["Si", 0.0002, 0.3338, 0.056], ["C", 0.1667, 0.5, 0.0701], ["C", 0.3333, 0.8333, 0.0701], ["C", 0.1667, 1.0, 0.0701], ["C", 0.3333, 0.3333, 0.0701], ["C", 0.5, 0.6667, 0.0701], ["C", 0.5, 0.1667, 0.0701], ["C", 0.6667, 0.5, 0.0701], ["C", 0.8333, 0.8333, 0.0701], ["C", 0.6667, 1.0, 0.0701], ["C", 0.8333, 0.3333, 0.0701], ["C", 0.0, 0.6667, 0.0701], ["C", 0.0, 0.1667, 0.0701], ["Si", 0.1667, 0.5, 0.1123], ["Si", 0.3333, 0.8333, 0.1123], ["Si", 0.1667, 1.0, 0.1123], ["Si", 0.3333, 0.3333, 0.1123], ["Si", 0.5, 0.6667, 0.1123], ["Si", 0.5, 0.1667, 0.1123], ["Si", 0.6667, 0.5, 0.1123], ["Si", 0.8333, 0.8333, 0.1123], ["Si", 0.6667, 1.0, 0.1123], ["Si", 0.8333, 0.3333, 0.1123], ["Si", 0.0, 0.6667, 0.1123], ["Si", 0.0, 0.1667, 0.1123], ["C", 0.1667, 0.6667, 0.1264], ["C", 0.3333, 0.0, 0.1264], ["C", 0.1667, 0.1667, 0.1264], ["C", 0.3333, 0.5, 0.1264], ["C", 0.5, 0.8333, 0.1264], ["C", 0.5, 0.3333, 0.1264], ["C", 0.6667, 0.6667, 0.1264], ["C", 0.8333, 0.0, 0.1264], ["C", 0.6667, 0.1667, 0.1264], ["C", 0.8333, 0.5, 0.1264], ["C", 0.0, 0.8333, 0.1264], ["C", 0.0, 0.3333, 0.1264], ["Si", 0.1667, 0.6667, 0.1685], ["Si", 0.3333, 0.0, 0.1685], ["Si", 0.1667, 0.1667, 0.1685], ["Si", 0.3333, 0.5, 0.1685], ["Si", 0.5, 0.8333, 0.1685], ["Si", 0.5, 0.3333, 0.1685], ["Si", 0.6667, 0.6667, 0.1685], ["Si", 0.8333, 0.0, 0.1685], ["Si", 0.6667, 0.1667, 0.1685], ["Si", 0.8333, 0.5, 0.1685], ["Si", 0.0, 0.8333, 0.1685], ["Si", 0.0, 0.3333, 0.1685], ["C", 1.0, 0.5, 0.1824], ["C", 0.1667, 0.8333, 0.1824], ["C", 0.0, 0.0, 0.1824], ["C", 0.1667, 0.3333, 0.1824], ["C", 0.3333, 0.6667, 0.1824], ["C", 0.3333, 0.1667, 0.1824], ["C", 0.5, 0.5, 0.1824], ["C", 0.6667, 0.8333, 0.1824], ["C", 0.5, 1.0, 0.1824], ["C", 0.6667, 0.3333, 0.1824], ["C", 0.8333, 0.6667, 0.1824], ["C", 0.8333, 0.1667, 0.1824], ["Si", 1.0, 0.5, 0.2246], ["Si", 0.1667, 0.8333, 0.2246], ["Si", 0.0, 0.0, 0.2246], ["Si", 0.1667, 0.3333, 0.2246], ["Si", 0.3333, 0.6667, 0.2246], ["Si", 0.3333, 0.1667, 0.2246], ["Si", 0.5, 0.5, 0.2246], ["Si", 0.6667, 0.8333, 0.2246], ["Si", 0.5, 1.0, 0.2246], ["Si", 0.6667, 0.3333, 0.2246], ["Si", 0.8333, 0.6667, 0.2246], ["Si", 0.8333, 0.1667, 0.2246], ["C", 0.1667, 0.6667, 0.2387], ["C", 0.3333, 0.0, 0.2387], ["C", 0.1667, 0.1667, 0.2387], ["C", 0.3333, 0.5, 0.2387], ["C", 0.5, 0.8333, 0.2387], ["C", 0.5, 0.3333, 0.2387], ["C", 0.6667, 0.6667, 0.2387], ["C", 0.8333, 0.0, 0.2387], ["C", 0.6667, 0.1667, 0.2387], ["C", 0.8333, 0.5, 0.2387], ["C", 0.0, 0.8333, 0.2387], ["C", 0.0, 0.3333, 0.2387], ["H", 0.1667, 0.6667, 0.2625], ["H", 0.3333, 0.0, 0.2625], ["H", 0.1667, 0.1667, 0.2625], ["H", 0.3333, 0.5, 0.2625], ["H", 0.5, 0.8333, 0.2625], ["H", 0.5, 0.3333, 0.2625], ["H", 0.6667, 0.6667, 0.2625], ["H", 0.8333, 0.0, 0.2625], ["H", 0.6667, 0.1667, 0.2625], ["H", 0.8333, 0.5, 0.2625], ["H", 0.0, 0.8333, 0.2625], ["H", 0.0, 0.3333, 0.2625], ["O", 0.3212, 0.066, 0.7858], ["O", 0.0837, 0.8597, 0.8982], ["Hf", 0.8934, 0.6255, 0.8006], ["Y", 0.2677, 0.238, 0.7457], ["O", 0.8433, 0.2838, 0.7572], ["Hf", 0.2755, 0.5619, 0.7938], ["O", 0.1619, 0.3293, 0.9629], ["O", 0.8249, 0.8731, 0.9137], ["O", 0.0077, 0.4724, 0.7039], ["O", 0.7985, 0.1502, 0.9027], ["O", 0.7355, 0.4251, 0.7934], ["Y", 0.2299, 0.8803, 0.7521], ["O", 0.7734, 0.4585, 0.7276], ["O", 0.8337, 0.1811, 0.6475], ["Y", 0.6655, 0.5836, 0.7436], ["O", 0.0072, 0.5031, 0.9624], ["O", 0.6535, 0.8398, 0.6473], ["O", 0.6813, 0.359, 0.6501], ["O", 0.5876, 0.1349, 0.7082], ["O", 0.7731, 0.6024, 0.899], ["Y", 0.7627, 0.0456, 0.7503], ["Hf", 0.7265, 0.4628, 0.8647], ["O", 0.6785, 0.768, 0.8576], ["Y", 0.4131, 0.6862, 0.7281], ["Y", 0.0011, 0.8534, 0.9426], ["O", 0.4484, 0.5591, 0.8973], ["O", 0.323, 0.781, 0.7876], ["O", 0.1162, 0.3178, 0.8533], ["Hf", 0.9961, 0.487, 0.7462], ["O", 0.6493, 0.3156, 0.8999], ["Y", 0.3326, 0.8581, 0.9291], ["O", 0.3127, 0.1377, 0.9641], ["O", 0.2508, 0.3443, 0.7903], ["O", 0.5118, 0.9931, 0.9618], ["O", 0.8103, 0.6691, 0.6484], ["Y", 0.6744, 0.025, 0.6781], ["Y", 0.0725, 0.1536, 0.8187], ["O", 0.6331, 0.8466, 0.7098], ["O", 0.2721, 0.6823, 0.8921], ["O", 0.3319, 0.6807, 0.9618], ["Y", 0.0239, 0.3034, 0.6781], ["O", 0.2011, 0.5296, 0.7511], ["Hf", 0.343, 0.3956, 0.863], ["Hf", 0.8772, 0.8045, 0.8735], ["O", 0.5922, 0.0859, 0.7731], ["N", 0.843, 0.0531, 0.7969], ["Y", 0.3636, 0.355, 0.6748], ["Y", 0.2468, 0.4974, 0.9319], ["Y", 0.4565, 0.2659, 0.9318], ["Y", 0.0876, 0.5165, 0.8599], ["Y", 0.0136, 0.1779, 0.8938], ["O", 0.526, 0.887, 0.8379], ["Y", 0.9938, 0.9755, 0.6975], ["Y", 0.6471, 0.646, 0.9318], ["Hf", 0.4714, 0.7415, 0.8722], ["O", 0.4963, 0.6658, 0.7741], ["Y", 0.4766, 0.2934, 0.8071], ["N", 0.5045, 0.5482, 0.7066], ["Hf", 0.656, 0.6957, 0.678], ["N", 0.5676, 0.1739, 0.8315], ["O", 0.2643, 0.9143, 0.843], ["O", 0.3867, 0.0628, 0.9013], ["O", 0.5388, 0.8967, 0.9037], ["O", 0.5034, 0.3362, 0.7547], ["O", 0.3304, 0.8303, 0.7155], ["O", 0.2002, 0.3653, 0.6461], ["O", 0.4969, 0.9953, 0.648], ["O", 0.6441, 0.7972, 0.9653], ["Hf", 0.635, 0.255, 0.7434], ["O", 0.8826, 0.11, 0.7086], ["O", 0.8198, 0.6625, 0.9629], ["O", 0.1726, 0.8359, 0.6496], ["O", 0.7835, 0.7153, 0.7855], ["O", 0.19, 0.2926, 0.7068], ["O", 0.9784, 0.0167, 0.9638], ["O", 0.0604, 0.4974, 0.806], ["O", 0.3493, 0.1708, 0.6491], ["O", 0.6557, 0.3293, 0.9618], ["O", 0.1732, 0.8315, 0.9635], ["O", 0.0509, 0.4038, 0.9044], ["Y", 0.6008, 0.1104, 0.8777], ["Y", 0.6764, 0.8211, 0.8105], ["N", 0.2103, 0.0334, 0.7202], ["O", 0.9999, 0.4908, 0.6475], ["O", 0.2652, 0.2617, 0.8994], ["O", 0.0199, 0.6771, 0.7623], ["Y", 0.7169, 0.9879, 0.9387], ["Hf", 0.2219, 0.0273, 0.8708], ["Hf", 0.4189, 0.9717, 0.8123], ["O", 0.5438, 0.4477, 0.8464], ["O", 0.2949, 0.2071, 0.841], ["O", 0.8192, 0.726, 0.7057], ["N", 0.8973, 0.6554, 0.8446], ["Y", 0.8447, 0.3524, 0.9319], ["O", 0.8294, 0.1858, 0.9642], ["O", 0.5133, 0.5345, 0.646], ["O", 0.4834, 0.4763, 0.9607], ["Y", 0.3294, 0.9851, 0.6812], ["Y", 0.8548, 0.5234, 0.6776], ["Y", 0.7872, 0.2505, 0.8095], ["N", 0.0013, 0.0267, 0.6527], ["N", 0.0168, 0.0126, 0.8593], ["O", 0.8479, 0.3669, 0.8546], ["O", 0.3378, 0.5744, 0.8405]]}, "structure_after_r2scan": {"lattice_angstrom": [[9.228, 5.328, 0.0], [-9.228, 5.328, 0.0], [0.0, 0.0, 44.838]], "sites_fractional": [["Si", 1.0, 0.4981, 0.6115], ["Si", 0.1667, 0.837, 0.6139], ["Si", 0.003, 0.0088, 0.6156], ["Si", 0.1728, 0.3375, 0.6097], ["Si", 0.3342, 0.6696, 0.603], ["Si", 0.3366, 0.1675, 0.6122], ["Si", 0.5076, 0.5101, 0.61], ["Si", 0.6695, 0.8369, 0.6111], ["Si", 0.5002, 0.0034, 0.6117], ["Si", 0.6705, 0.3404, 0.6143], ["Si", 0.8337, 0.6714, 0.6122], ["Si", 0.8334, 0.1696, 0.611], ["C", 0.1662, 0.669, 0.598], ["C", 0.3336, 0.0005, 0.5978], ["C", 0.171, 0.1697, 0.5978], ["C", 0.338, 0.5048, 0.5958], ["C", 0.5022, 0.8371, 0.5972], ["C", 0.5027, 0.3382, 0.5985], ["C", 0.6709, 0.6732, 0.5964], ["C", 0.8342, 0.0031, 0.5979], ["C", 0.6665, 0.1711, 0.5981], ["C", 0.8358, 0.5044, 0.598], ["C", 0.0016, 0.8381, 0.5994], ["C", 0.0029, 0.3343, 0.597], ["Si", 0.1656, 0.6671, 0.5546], ["Si", 0.3329, 0.0004, 0.5556], ["Si", 0.1667, 0.166, 0.5557], ["Si", 0.3341, 0.5, 0.5537], ["Si", 0.501, 0.8346, 0.5542], ["Si", 0.5009, 0.3339, 0.5558], ["Si", 0.6684, 0.6681, 0.5548], ["Si", 0.8341, 0.0002, 0.5558], ["Si", 0.6663, 0.1681, 0.5557], ["Si", 0.8332, 0.5004, 0.5558], ["Si", 0.0004, 0.8348, 0.5565], ["Si", 0.9997, 0.3325, 0.5551], ["C", 0.1667, 0.5, 0.5411], ["C", 0.3333, 0.8333, 0.5411], ["C", 0.1667, 1.0, 0.5411], ["C", 0.3333, 0.3333, 0.5411], ["C", 0.5, 0.6667, 0.5411], ["C", 0.5, 0.1667, 0.5411], ["C", 0.6667, 0.5, 0.5411], ["C", 0.8333, 0.8333, 0.5411], ["C", 0.6667, 1.0, 0.5411], ["C", 0.8333, 0.3333, 0.5411], ["C", 0.0, 0.6667, 0.5411], ["C", 0.0, 0.1667, 0.5411], ["Si", 0.1667, 0.5, 0.4989], ["Si", 0.3333, 0.8333, 0.4989], ["Si", 0.1667, 1.0, 0.4989], ["Si", 0.3333, 0.3333, 0.4989], ["Si", 0.5, 0.6667, 0.4989], ["Si", 0.5, 0.1667, 0.4989], ["Si", 0.6667, 0.5, 0.4989], ["Si", 0.8333, 0.8333, 0.4989], ["Si", 0.6667, 1.0, 0.4989], ["Si", 0.8333, 0.3333, 0.4989], ["Si", 0.0, 0.6667, 0.4989], ["Si", 0.0, 0.1667, 0.4989], ["C", 0.1667, 0.6667, 0.4848], ["C", 0.3333, 0.0, 0.4848], ["C", 0.1667, 0.1667, 0.4848], ["C", 0.3333, 0.5, 0.4848], ["C", 0.5, 0.8333, 0.4848], ["C", 0.5, 0.3333, 0.4848], ["C", 0.6667, 0.6667, 0.4848], ["C", 0.8333, 0.0, 0.4848], ["C", 0.6667, 0.1667, 0.4848], ["C", 0.8333, 0.5, 0.4848], ["C", 0.0, 0.8333, 0.4848], ["C", 0.0, 0.3333, 0.4848], ["Si", 0.1667, 0.6667, 0.4427], ["Si", 0.3333, 0.0, 0.4427], ["Si", 0.1667, 0.1667, 0.4427], ["Si", 0.3333, 0.5, 0.4427], ["Si", 0.5, 0.8333, 0.4427], ["Si", 0.5, 0.3333, 0.4427], ["Si", 0.6667, 0.6667, 0.4427], ["Si", 0.8333, 0.0, 0.4427], ["Si", 0.6667, 0.1667, 0.4427], ["Si", 0.8333, 0.5, 0.4427], ["Si", 0.0, 0.8333, 0.4427], ["Si", 0.0, 0.3333, 0.4427], ["C", 1.0, 0.5, 0.4288], ["C", 0.1667, 0.8333, 0.4288], ["C", 0.0, 0.0, 0.4288], ["C", 0.1667, 0.3333, 0.4288], ["C", 0.3333, 0.6667, 0.4288], ["C", 0.3333, 0.1667, 0.4288], ["C", 0.5, 0.5, 0.4288], ["C", 0.6667, 0.8333, 0.4288], ["C", 0.5, 1.0, 0.4288], ["C", 0.6667, 0.3333, 0.4288], ["C", 0.8333, 0.6667, 0.4288], ["C", 0.8333, 0.1667, 0.4288], ["Si", 1.0, 0.5, 0.3866], ["Si", 0.1667, 0.8333, 0.3866], ["Si", 0.0, 0.0, 0.3866], ["Si", 0.1667, 0.3333, 0.3866], ["Si", 0.3333, 0.6667, 0.3866], ["Si", 0.3333, 0.1667, 0.3866], ["Si", 0.5, 0.5, 0.3866], ["Si", 0.6667, 0.8333, 0.3866], ["Si", 0.5, 1.0, 0.3866], ["Si", 0.6667, 0.3333, 0.3866], ["Si", 0.8333, 0.6667, 0.3866], ["Si", 0.8333, 0.1667, 0.3866], ["C", 0.1667, 0.6667, 0.3725], ["C", 0.3333, 0.0, 0.3725], ["C", 0.1667, 0.1667, 0.3725], ["C", 0.3333, 0.5, 0.3725], ["C", 0.5, 0.8333, 0.3725], ["C", 0.5, 0.3333, 0.3725], ["C", 0.6667, 0.6667, 0.3725], ["C", 0.8333, 0.0, 0.3725], ["C", 0.6667, 0.1667, 0.3725], ["C", 0.8333, 0.5, 0.3725], ["C", 0.0, 0.8333, 0.3725], ["C", 0.0, 0.3333, 0.3725], ["H", 0.1667, 0.6667, 0.3486], ["H", 0.3333, 0.0, 0.3486], ["H", 0.1667, 0.1667, 0.3486], ["H", 0.3333, 0.5, 0.3486], ["H", 0.5, 0.8333, 0.3486], ["H", 0.5, 0.3333, 0.3486], ["H", 0.6667, 0.6667, 0.3486], ["H", 0.8333, 0.0, 0.3486], ["H", 0.6667, 0.1667, 0.3486], ["H", 0.8333, 0.5, 0.3486], ["H", 0.0, 0.8333, 0.3486], ["H", 0.0, 0.3333, 0.3486], ["Si", 0.9996, 0.4983, 0.9992], ["Si", 0.1719, 0.8299, 0.0007], ["Si", 0.9935, 0.0035, 0.0], ["Si", 0.1623, 0.3283, 0.9994], ["Si", 0.3311, 0.6634, 0.9989], ["Si", 0.3251, 0.156, 0.9999], ["Si", 0.4924, 0.4889, 0.9984], ["Si", 0.6579, 0.8188, 0.0012], ["Si", 0.5026, 0.9969, 0.9986], ["Si", 0.6634, 0.3298, 0.9988], ["Si", 0.831, 0.6612, 0.0004], ["Si", 0.8319, 0.1695, 0.0011], ["C", 0.1659, 0.6627, 0.0141], ["C", 0.3354, 0.9962, 0.0141], ["C", 0.1629, 0.1633, 0.0142], ["C", 0.3314, 0.4969, 0.0128], ["C", 0.4968, 0.8286, 0.0137], ["C", 0.4948, 0.3262, 0.0129], ["C", 0.6621, 0.656, 0.0141], ["C", 0.8247, 0.9954, 0.0137], ["C", 0.6639, 0.1653, 0.0138], ["C", 0.8312, 0.496, 0.0135], ["C", 0.0005, 0.8336, 0.0122], ["C", 0.9994, 0.3323, 0.0144], ["Si", 0.1668, 0.6657, 0.056], ["Si", 0.3343, 0.9995, 0.056], ["Si", 0.166, 0.1662, 0.056], ["Si", 0.3332, 0.4996, 0.0555], ["Si", 0.499, 0.8326, 0.0559], ["Si", 0.4991, 0.3322, 0.0555], ["Si", 0.6652, 0.6639, 0.0562], ["Si", 0.8315, 0.9993, 0.0561], ["Si", 0.6657, 0.1664, 0.0559], ["Si", 0.8327, 0.4988, 0.0558], ["Si", 0.0005, 0.8338, 0.0556], ["Si", 0.0001, 0.3335, 0.0561], ["C", 0.1667, 0.5, 0.0701], ["C", 0.3333, 0.8333, 0.0701], ["C", 0.1667, 1.0, 0.0701], ["C", 0.3333, 0.3333, 0.0701], ["C", 0.5, 0.6667, 0.0701], ["C", 0.5, 0.1667, 0.0701], ["C", 0.6667, 0.5, 0.0701], ["C", 0.8333, 0.8333, 0.0701], ["C", 0.6667, 1.0, 0.0701], ["C", 0.8333, 0.3333, 0.0701], ["C", 0.0, 0.6667, 0.0701], ["C", 0.0, 0.1667, 0.0701], ["Si", 0.1667, 0.5, 0.1123], ["Si", 0.3333, 0.8333, 0.1123], ["Si", 0.1667, 1.0, 0.1123], ["Si", 0.3333, 0.3333, 0.1123], ["Si", 0.5, 0.6667, 0.1123], ["Si", 0.5, 0.1667, 0.1123], ["Si", 0.6667, 0.5, 0.1123], ["Si", 0.8333, 0.8333, 0.1123], ["Si", 0.6667, 1.0, 0.1123], ["Si", 0.8333, 0.3333, 0.1123], ["Si", 0.0, 0.6667, 0.1123], ["Si", 0.0, 0.1667, 0.1123], ["C", 0.1667, 0.6667, 0.1264], ["C", 0.3333, 0.0, 0.1264], ["C", 0.1667, 0.1667, 0.1264], ["C", 0.3333, 0.5, 0.1264], ["C", 0.5, 0.8333, 0.1264], ["C", 0.5, 0.3333, 0.1264], ["C", 0.6667, 0.6667, 0.1264], ["C", 0.8333, 0.0, 0.1264], ["C", 0.6667, 0.1667, 0.1264], ["C", 0.8333, 0.5, 0.1264], ["C", 0.0, 0.8333, 0.1264], ["C", 0.0, 0.3333, 0.1264], ["Si", 0.1667, 0.6667, 0.1685], ["Si", 0.3333, 0.0, 0.1685], ["Si", 0.1667, 0.1667, 0.1685], ["Si", 0.3333, 0.5, 0.1685], ["Si", 0.5, 0.8333, 0.1685], ["Si", 0.5, 0.3333, 0.1685], ["Si", 0.6667, 0.6667, 0.1685], ["Si", 0.8333, 0.0, 0.1685], ["Si", 0.6667, 0.1667, 0.1685], ["Si", 0.8333, 0.5, 0.1685], ["Si", 0.0, 0.8333, 0.1685], ["Si", 0.0, 0.3333, 0.1685], ["C", 1.0, 0.5, 0.1824], ["C", 0.1667, 0.8333, 0.1824], ["C", 0.0, 0.0, 0.1824], ["C", 0.1667, 0.3333, 0.1824], ["C", 0.3333, 0.6667, 0.1824], ["C", 0.3333, 0.1667, 0.1824], ["C", 0.5, 0.5, 0.1824], ["C", 0.6667, 0.8333, 0.1824], ["C", 0.5, 1.0, 0.1824], ["C", 0.6667, 0.3333, 0.1824], ["C", 0.8333, 0.6667, 0.1824], ["C", 0.8333, 0.1667, 0.1824], ["Si", 1.0, 0.5, 0.2246], ["Si", 0.1667, 0.8333, 0.2246], ["Si", 0.0, 0.0, 0.2246], ["Si", 0.1667, 0.3333, 0.2246], ["Si", 0.3333, 0.6667, 0.2246], ["Si", 0.3333, 0.1667, 0.2246], ["Si", 0.5, 0.5, 0.2246], ["Si", 0.6667, 0.8333, 0.2246], ["Si", 0.5, 1.0, 0.2246], ["Si", 0.6667, 0.3333, 0.2246], ["Si", 0.8333, 0.6667, 0.2246], ["Si", 0.8333, 0.1667, 0.2246], ["C", 0.1667, 0.6667, 0.2387], ["C", 0.3333, 0.0, 0.2387], ["C", 0.1667, 0.1667, 0.2387], ["C", 0.3333, 0.5, 0.2387], ["C", 0.5, 0.8333, 0.2387], ["C", 0.5, 0.3333, 0.2387], ["C", 0.6667, 0.6667, 0.2387], ["C", 0.8333, 0.0, 0.2387], ["C", 0.6667, 0.1667, 0.2387], ["C", 0.8333, 0.5, 0.2387], ["C", 0.0, 0.8333, 0.2387], ["C", 0.0, 0.3333, 0.2387], ["H", 0.1667, 0.6667, 0.2625], ["H", 0.3333, 0.0, 0.2625], ["H", 0.1667, 0.1667, 0.2625], ["H", 0.3333, 0.5, 0.2625], ["H", 0.5, 0.8333, 0.2625], ["H", 0.5, 0.3333, 0.2625], ["H", 0.6667, 0.6667, 0.2625], ["H", 0.8333, 0.0, 0.2625], ["H", 0.6667, 0.1667, 0.2625], ["H", 0.8333, 0.5, 0.2625], ["H", 0.0, 0.8333, 0.2625], ["H", 0.0, 0.3333, 0.2625], ["O", 0.3311, 0.0447, 0.7886], ["O", 0.0987, 0.8449, 0.8989], ["Hf", 0.9167, 0.6079, 0.8019], ["Y", 0.2901, 0.2614, 0.7436], ["O", 0.8582, 0.2761, 0.7572], ["Hf", 0.2919, 0.5476, 0.7945], ["O", 0.1594, 0.3251, 0.9635], ["O", 0.8394, 0.858, 0.9136], ["O", 0.0207, 0.4706, 0.7035], ["O", 0.8172, 0.1393, 0.9027], ["O", 0.7524, 0.4107, 0.7959], ["Y", 0.24, 0.8801, 0.7517], ["O", 0.7852, 0.4521, 0.728], ["O", 0.8302, 0.1758, 0.6475], ["Y", 0.6771, 0.5765, 0.7453], ["O", 0.0011, 0.5011, 0.9631], ["O", 0.6549, 0.8324, 0.648], ["O", 0.6815, 0.3576, 0.6505], ["O", 0.5939, 0.1288, 0.7083], ["O", 0.7855, 0.584, 0.8993], ["Y", 0.7733, 0.036, 0.7503], ["Hf", 0.7411, 0.4467, 0.8649], ["O", 0.6975, 0.7534, 0.8576], ["Y", 0.4214, 0.6856, 0.7311], ["Y", 0.0175, 0.8544, 0.9433], ["O", 0.4715, 0.5517, 0.8965], ["O", 0.3499, 0.7666, 0.7831], ["O", 0.1302, 0.3032, 0.8521], ["Hf", 0.0139, 0.4778, 0.7456], ["O", 0.6608, 0.2988, 0.8999], ["Y", 0.3431, 0.8412, 0.9299], ["O", 0.3104, 0.135, 0.9638], ["O", 0.2726, 0.3331, 0.7915], ["O", 0.5144, 0.9908, 0.9617], ["O", 0.8117, 0.6646, 0.6489], ["Y", 0.676, 0.0159, 0.678], ["Y", 0.0903, 0.135, 0.8182], ["O", 0.635, 0.8366, 0.7106], ["O", 0.2907, 0.6698, 0.8921], ["O", 0.3316, 0.6666, 0.9617], ["Y", 0.0236, 0.2974, 0.6765], ["O", 0.2125, 0.4997, 0.7515], ["Hf", 0.3584, 0.3833, 0.863], ["Hf", 0.893, 0.7877, 0.874], ["O", 0.6061, 0.0773, 0.7727], ["N", 0.8596, 0.0413, 0.7966], ["Y", 0.3638, 0.3482, 0.6735], ["Y", 0.2716, 0.4824, 0.9316], ["Y", 0.4644, 0.2475, 0.9317], ["Y", 0.101, 0.5084, 0.8605], ["Y", 0.031, 0.1712, 0.8925], ["O", 0.5433, 0.8684, 0.8371], ["Y", 0.0077, 0.9838, 0.6971], ["Y", 0.6618, 0.6354, 0.9324], ["Hf", 0.4895, 0.7296, 0.8726], ["O", 0.5168, 0.6474, 0.775], ["Y", 0.487, 0.2723, 0.8077], ["N", 0.5057, 0.5321, 0.7085], ["Hf", 0.657, 0.6871, 0.6793], ["N", 0.5783, 0.1503, 0.8316], ["O", 0.2757, 0.8803, 0.8419], ["O", 0.3972, 0.0486, 0.9004], ["O", 0.5568, 0.8841, 0.9042], ["O", 0.5184, 0.3265, 0.7564], ["O", 0.3349, 0.8224, 0.7153], ["O", 0.2026, 0.3648, 0.6456], ["O", 0.4993, 0.9909, 0.648], ["O", 0.6443, 0.7884, 0.9648], ["Hf", 0.6498, 0.2491, 0.7434], ["O", 0.883, 0.1033, 0.7078], ["O", 0.8324, 0.6653, 0.9635], ["O", 0.1724, 0.8335, 0.65], ["O", 0.8088, 0.702, 0.7869], ["O", 0.1846, 0.277, 0.7045], ["O", 0.974, 0.0086, 0.9636], ["O", 0.0821, 0.4998, 0.807], ["O", 0.3487, 0.1644, 0.6488], ["O", 0.6609, 0.3286, 0.9617], ["O", 0.1852, 0.8289, 0.9639], ["O", 0.0688, 0.3954, 0.9045], ["Y", 0.6174, 0.0957, 0.8781], ["Y", 0.6966, 0.8042, 0.8107], ["N", 0.2259, 0.0399, 0.7206], ["O", 0.0005, 0.488, 0.6474], ["O", 0.2801, 0.2698, 0.9015], ["O", 0.0407, 0.6667, 0.7623], ["Y", 0.743, 0.9824, 0.9394], ["Hf", 0.2359, 0.9979, 0.8689], ["Hf", 0.4361, 0.9513, 0.8113], ["O", 0.558, 0.4303, 0.8468], ["O", 0.3109, 0.1895, 0.843], ["O", 0.823, 0.7213, 0.7064], ["N", 0.9189, 0.6363, 0.8461], ["Y", 0.858, 0.3466, 0.9322], ["O", 0.8316, 0.181, 0.9645], ["O", 0.5125, 0.5332, 0.6464], ["O", 0.4837, 0.4736, 0.9606], ["Y", 0.3349, 0.9811, 0.681], ["Y", 0.8598, 0.5206, 0.6779], ["Y", 0.8009, 0.2333, 0.8099], ["N", 0.005, 0.0306, 0.6527], ["N", 0.0341, 0.9941, 0.8587], ["O", 0.86, 0.346, 0.855], ["O", 0.354, 0.5602, 0.8403]]}, "definitions": "The barrier for holes is the channel's valence edge less the insulator's, and that for electrons is the insulator's conduction edge less the channel's. By our own rule, the glass's valence edge passes over one filled level for every 20 anions, which in oxides usually puts it 0.2 to 0.7 eV under the highest, and with nitrogen can put it further. Its conduction edge passes over up to as many empty levels that are spread over fewer than ten atoms.", "run_times": ["r²SCAN and HSE06 on the channel's crystal (8 atoms): 8 s on 16 vCPUs (Intel Xeon).", "melt, quench and vibrations of the glass with PET-MAD, 6 runs (103 atoms): 1,022 to 2,383 s each on 4 vCPUs (AMD EPYC, Intel Xeon).", "r²SCAN relaxation of the glass in the DFT code, 6 runs (103 atoms): 270 to 509 s each on 16 vCPUs (AMD EPYC, Intel Xeon).", "levels of the glass in the DFT code, once with HSE06 and twice with dielectric-dependent PBE0, 6 runs (103 atoms): 287 to 366 s each on 16 vCPUs (AMD EPYC).", "melt and quench of the insulator on the channel with PET-MAD, 10 runs (272 atoms): 714 to 2,335 s each on 16 vCPUs (AMD EPYC, Intel Xeon).", "r²SCAN relaxation of the stack in the DFT code, 10 runs (368 atoms): 187 to 953 s each on 16 vCPUs (AMD EPYC, Intel Xeon)."]}